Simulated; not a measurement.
{"formula": "Ga4SnO8", "space_group": "C2/m", "property": "surface energy and band edges", "of": {"face": "(0 0 1)", "termination": "O, with Ga at 0.75 Å beneath it as cut"}, "method": {"name": "r²SCAN on a slab, with HSE06 for the band edges that are marked so", "program": "dft", "known_error": "In our tests on ten faces, ionisation energies were on average 0.4 eV off in HSE06 and 0.8 in r²SCAN, and up to 1.1 and 1.7 too low (MgO), and seven faces' affinities 0.3 and 0.4 eV off on average, and up to 0.9 and 1.2; the surface energy is untested."}, "notes": ["The band edges are the crystal's own, and leave out the face's states in the gap.", "The cut breaks 21.3 Ga–O (2.09 Å) bonds per nm², for the two new faces together.", "The slab is bare and stoichiometric. A learned potential (PET-OMat) chose its cut and starting positions, from which r²SCAN relaxed it, with its middle held. A reconstruction may have been missed.", "The values leave out spin–orbit coupling.", "The remaining notes are on the crystal's structure and ground state.", "The gap in r²SCAN is typically 20 to 30% too narrow, by our tests."], "structure": {"cell": {"a": 12.133, "b": 3.093, "c": 9.591, "beta": 123.43}, "sites": [["Ga", "4i", 0.2395, 0, 0.6335], ["Ga", "4i", 0.4649, 0, 0.2932], ["Sn", "2a", 0, 0, 0], ["O", "4i", 0.1037, 0, 0.6827], ["O", "4i", 0.172, 0, 0.2278], ["O", "4i", 0.3543, 0, 0.54], ["O", "4i", 0.4372, 0, 0.0834]], "relaxed_in": "r²SCAN", "starting_structure": "a calculated one from the Open Quantum Materials Database", "slab": {"atoms": 39, "thickness_A": 24.0, "surface_cell": {"a": 3.09, "b": 6.26, "gamma": 104.3}}}, "values": {"surface_energy_J_per_m2": 1.17, "ionisation_energy_eV": 8.36, "electron_affinity_eV": 5.46, "ionisation_energy_hse06_eV": 9.22, "electron_affinity_hse06_eV": 5.17, "gap_at_face_eV": 1.64, "filled_surface_states_above_valence_top_eV": 1.26, "tensile_surface_stress_averaged_over_directions_N_per_m": 1.9, "outer_atoms_move_out_from_slab_middle_A": {"O": -0.09}}, "ground_state": {"method": "r²SCAN", "program": "dft", "energy_above_hull_meV_per_atom": 10, "magnetic_order": "none"}, "run_times": {"this_property": ["The learned potential PET-OMat, first guess at the structure, which DFT may not use (13 atoms): 6 s on 4 vCPUs (AMD EPYC).", "The learned potential PET-OMat, screening and relaxations of candidate slabs, 3 runs (at most 128 atoms): from 2.1 min (1 face) to 15 min (14 faces) on 16 vCPUs (AMD EPYC), summing to 20 min.", "r²SCAN relaxation in a fixed cell, 6 runs (cell with vacuum): from 15 s (26 atoms, 12 k-points, 6 steps) to 1.8 min (156 atoms, 4 k-points, 6 steps) on 16 vCPUs (AMD EPYC), summing to 4.2 min.", "r²SCAN single point, 7 runs: from 11 s (13 atoms, 84 k-points) to 32 s (26 atoms, 28 k-points, cell with vacuum) on 4 vCPUs (AMD EPYC), summing to 2.4 min.", "r²SCAN single point, 5 runs (cell with vacuum): from 15 s (39 atoms, 21 k-points) to 73 s (156 atoms, 4 k-points) on 16 vCPUs (AMD EPYC), summing to 2.9 min.", "r²SCAN single point with band energies, 3 runs (cell with vacuum): from 28 s (39 atoms, 28 k-points, bands at 31 k-points) to 2.5 min (156 atoms, 4 k-points, bands at 14 k-points) on 16 vCPUs (AMD EPYC), summing to 3.5 min.", "r²SCAN single point with band energies, 2 runs (13 atoms, bands at 1 k-point): 8 s (54 k-points) and 10 s (81 k-points) on 4 vCPUs (AMD EPYC).", "HSE06 single point with band energies (13 atoms, 81 k-points, bands at 2 k-points): 20 s on 16 vCPUs (AMD EPYC).", "HSE06 single point, 2 runs (26 atoms, 8 k-points, cell with vacuum): 1.7 to 3.3 min each on 16 vCPUs (AMD EPYC).", "HSE06 single point (104 atoms, 4 k-points, cell with vacuum): 3.0 h on 32 vCPUs (AMD EPYC).", "Together these used 105 vCPU-hours.", "These runs were for 3 cuts of its faces together."]}}